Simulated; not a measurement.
{"formula": "K2(H6TeO6)(NO3)2·2H2O", "space_group": "P2_1/c", "property": "band gap", "method": {"name": "HSE06, without phonons or spin–orbit coupling, but for the values that name the coupling", "program": "dft", "known_error": "In our tests on crystals other than halides to which it gave 4 to 6 eV, HSE06 missed 14 measured band gaps by 0.4 eV on average, nearly always too narrow, and 28 edges of absorption by as much, either way."}, "notes": ["The nitrate ion also absorbs light near 4.1 eV, by an excitation within the ion, which a band gap leaves out (in water at 303 nm: Holliman et al., 2017, Sci. Rep. 7, 11105).", "HSE06's band edges were sought on its k-mesh, at points where the ground state's bands lie at or near their edges, and where its own levels pointed to a narrower gap. So a place that symmetry doesn't fix is usually taken from those bands, and is only rough.", "The change that spin–orbit coupling makes to the gap is from HSE06 made self-consistent with it.", "Coordinates of k are in the reciprocal axes of the conventional cell."], "values": {"band_gap_eV": 5.3, "gap_type": "indirect, but nearly direct", "valence_top_at": "near k = (0, 0.3, 0)", "conduction_bottom_at": "Γ", "least_direct_gap_eV": 5.32, "least_direct_gap_at": "Γ", "band_gap_with_spin_orbit_eV": 5.31, "least_direct_gap_with_spin_orbit_eV": 5.32}, "structure": {"cell": {"a": 6.935, "b": 7.103, "c": 13.161, "beta": 100.87}, "sites": [["K", "4e", 0.492, 0.0189, 0.1607], ["N", "4e", 0.3401, 0.0143, 0.3816], ["H", "4e", 0.0184, 0.0625, 0.8161], ["H", "4e", 0.1202, 0.0896, 0.6638], ["H", "4e", 0.0939, 0.6253, 0.1813], ["H", "4e", 0.1773, 0.1921, 0.5097], ["H", "4e", 0.2382, 0.7387, 0.4673], ["Te", "2a", 0, 0, 0], ["O", "4e", 0.0575, 0.6178, 0.6342], ["O", "4e", 0.1304, 0.5069, 0.217], ["O", "4e", 0.1422, 0.219, 0.0612], ["O", "4e", 0.2438, 0.6, 0.474], ["O", "4e", 0.2547, 0.5152, 0.9576], ["O", "4e", 0.3514, 0.177, 0.349], ["O", "4e", 0.409, 0.6213, 0.8408]], "relaxed_in": "r²SCAN", "starting_structure": "a measured one from the Crystallography Open Database"}, "ground_state": {"method": "r²SCAN", "program": "dft", "energy_above_hull_meV_per_atom": 0, "band_gap_eV": 3.94, "band_gap_with_spin_orbit_eV": 3.95, "magnetic_order": "none"}, "notes_on_the_results": {"notes": ["At their nearest, the two edges' k-points lie 0.27 Å⁻¹ apart."]}, "run_times": {"this_property": ["HSE06 single point with band energies, 2 runs (58 atoms): 25 s (8 k-points, bands at 1 k-point) and 50 s (12 k-points, bands at 8 k-points) on 16 vCPUs (AMD EPYC).", "HSE06+SOC single point with band energies (58 atoms, 8 k-points, bands at 1 k-point): 1.9 min on 32 vCPUs (AMD EPYC).", "Together these used 81 vCPU-minutes."]}}